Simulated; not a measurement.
{"formula": "BaY2O4", "space_group": "Pnma", "property": "barrier to an ion's migration", "of": {"ion": "O", "charge": -2, "mechanism": "vacancy", "path": "the easiest that leads in all three directions"}, "method": {"name": "r²SCAN in a supercell, on paths from nudged elastic bands in the learned potential PET-MAD", "program": "The DFT code, with UPET 0.3.1 and ASE 3.30 for the paths", "known_error": "For doubly charged ions in crystals without moments we have compared only four barriers with measurements, which plain r²SCAN missed by 0.1 to 0.3 eV, three of them too low."}, "notes": ["The barrier is the least energy, above the lowest form of one isolated vacancy, at which the hops that were found join into one network in three directions. The energy to make the vacancy, its binding to other defects, and zero-point motion are left out.", "The supercell has 84 atoms and repeats every 10.4 Å, with the crystal's lattice held. The vacancy is made by removing O²⁻, against a uniform background charge, so no polaron goes with it.", "The potential's own figures come from structures that the learned potential PET-MAD relaxed and DFT didn't. The potential was trained on r²SCAN, and has no notion of charge.", "An element's sites are numbered in the order in which the structure lists them.", "The search follows a limited number of forms and hops, and can miss a lower path.", "Fixed settings of the search for hops, unless a run says otherwise: BFGS relaxes the defect's forms to 0.015 eV/Å or for 150 steps, whichever comes first. Each hop is first relaxed halfway along, in up to 5 of the roomiest ways past the atoms in between. Only hops that may bear on a barrier, and a few more, get a band, by one of those ways. Another way gets one only if its middle lies below that band's top, so a lower way can be missed. A band starts with 5 to 9 images between its ends, and has springs of 1 eV/Å² and the improved tangent. FIRE moves it to 0.3 eV/Å or for 25 steps, and then, with its top image climbing and looser limits for the others, to 0.04 eV/Å or for 80 steps. A band that passes a resting place is split there. A top image that hasn't settled is then moved on its own, by BFGS. A hop is given up if its ends relax to other places, if over 0.12 eV/Å is left on its top image, or if an atom jumps over 2.2 Å between images. In a larger cell BFGS relaxes each form and saddle to 0.01 eV/Å or for 110 steps, with a saddle kept from moving along its unstable mode, or along its band if none is found. It counts as lost there if its fastest atom's distance to one of its 4 nearest neighbours changes by over 0.3 Å. Any band still running 120 minutes into the search is stopped, and so is any relaxation at 180 minutes.", "Fixed settings of the denser bands in PET-MAD: up to 12 hops that still have no saddle, and may decide the easiest path or the barrier that was asked for, get such bands from two starts, and keep the lower. Those have 7 to 35 images between their ends, whatever number the run has set, and springs of 5 eV/Å². FIRE moves them whole for up to 250 steps, and only then do their top images climb, by BFGS. They are given up 220 minutes into the search, and in this potential the search's other two limits on time are 180 minutes longer than usual.", "Fixed settings of DFT's correction of a hop: it takes up to 10 quasi-Newton steps, which start from the potential's force constants and move no atom over 0.2 Å. They end once the next is predicted to change the energy by under 0.02 eV, or 0.06 after the last that is allowed, and that change is added. A saddle whose first forces reach 0.15 eV/Å (rms) is also tested by a step off it, if any step is left.", "The remaining notes are on the crystal's structure and ground state.", "The gap in r²SCAN is typically 20 to 30% too narrow, by our tests."], "caution": "Some of these results are doubtful; see the notes after them.", "values": {"barrier_in_all_three_directions_eV": 1.46, "hops_calculated_in_DFT": [{"between": "O1 and O4", "length_Å": 3.11, "saddle_above_the_lowest_form_eV": 0.78}, {"between": "O1 and O3", "length_Å": 3.33, "direction": "in the ac plane", "saddle_above_the_lowest_form_eV": 0.97}, {"between": "O3 and O4", "length_Å": 3.03, "direction": "in the ac plane", "saddle_above_the_lowest_form_eV": 1.46}, {"between": "O3 and O4", "length_Å": 3.28, "saddle_above_the_lowest_form_eV": 1.63}], "energy_above_the_lowest_form_eV": {"O1": 0.0, "O3": 0.12, "O4": 0.2, "O2": 0.89}, "neighbours_of_the_moving_ion": {"at_the_limiting_saddle": "2 Y at 2.07 Å, 1 more Y at 2.78 Å and 1 Ba at 2.94 Å", "nearest_other_atom_there": "O at 2.70 Å", "nearest_Y_there_had_they_not_moved": "1.79 Å", "nearest_Y_when_it_is_on_its_lattice_site": "3 at 2.25 to 2.29 Å"}, "by_the_learned_potential_alone": {"barrier_in_all_three_directions_without_size_correction_eV": 1.54, "energies_along_the_limiting_hop_without_size_correction_eV": [0.1, 0.62, 1.27, 1.54, 1.12, 0.49, 0.24], "limiting_hop_bows_by_Å": 0.4}}, "structure": {"cell": {"a": 10.412, "b": 3.455, "c": 12.127}, "sites": [["Ba", "4c", 0.2468, 0.25, 0.1491], ["Y", "4c", 0.0735, 0.25, 0.3889], ["Y", "4c", 0.078, 0.25, 0.8911], ["O", "4c", 0.0709, 0.25, 0.5742], ["O", "4c", 0.2906, 0.25, 0.8405], ["O", "4c", 0.384, 0.25, 0.5183], ["O", "4c", 0.4813, 0.25, 0.283]], "relaxed_in": "r²SCAN", "starting_structure": "a calculated one from the Materials Project"}, "ground_state": {"method": "r²SCAN", "program": "dft", "energy_above_hull_meV_per_atom": 0, "magnetic_order": "none"}, "notes_on_the_results": {"notes": ["As the potential relaxes it in this supercell, without DFT, the vacancy is lowest at O1. It is 0.10 eV higher at O3, 0.24 eV higher at O4 and 0.35 eV higher at O2.", "For 1 of the other saddles, DFT's energy is that of a structure which the potential relaxed and DFT didn't, since DFT's forces on it were already small. The path also needs 1 other kind of hop, with a lower saddle, which this calculation left to the potential.", "The barrier isn't corrected for the strain between the defect and its periodic copies, which is often worth 0.1 eV. The potential's correction, from a cell of 168 atoms (14.7 Å), wasn't applied, since the potential misses r²SCAN's energy for a form or saddle here by over 0.2 eV. With the larger cell's energies, the potential's own barrier would go from 1.54 to 1.45 eV. No elastic band was run there, and its forms and saddles were only relaxed again, so one of them may have turned into another.", "On the potential's vacancy and saddle, r²SCAN found forces of 0.10 eV/Å (rms). Relaxing them in r²SCAN moved atoms by up to 0.10 Å. That took 1 step for the vacancy and 1 step for the saddle.", "Of 21 candidate hops, the potential has a finished band for 9. With no correction for the cell's size, it has the limiting hop's top at 1.54 eV. The lowest hops that this calculation left to the potential are one from O1 to O1, of 2.90 Å, with its top at 0.66 eV; one from O3 to O3, of 3.00 Å, at 1.10 eV; one from O3 to O2, of 3.31 Å, at 1.14 eV. Those with no finished band include one from O4 to O2, of 3.39 Å, whose roughly relaxed middle lies at 1.98 eV.", "The easiest path, which crosses the crystal along b, takes 0.53 eV, by a calculation that rests partly on structures which only the potential relaxed.", "In the supercell the potential has 0.66 eV for the saddle that limits its own easiest path, and on the same structures, with no atom moved, a second potential, PET-OMat, has 0.84 eV.", "The remaining notes are on the crystal's structure and ground state.", "Learned potentials relaxed some other structures of this formula and put them higher, and DFT didn't calculate them, so one may still be lower."]}, "run_times": {"this_property": ["The learned potential PET-MAD, relaxations and nudged elastic bands for a vacancy's hops, then single points of the smaller cell in PET-OMat (83 atoms, at least 9 paths, minima and saddles relaxed again with 167 atoms): 11 min on 16 vCPUs (AMD EPYC).", "The learned potential PET-MAD, finite-difference Hessian to precondition DFT's steps, 8 runs (83 atoms): 57 s to 1.8 min each on 4 vCPUs, summing to 12 min.", "r²SCAN single point, 5 runs (83 atoms, 1 k-point, charged cell): 36 to 43 s each on 4 vCPUs (AMD EPYC), summing to 3.3 min.", "r²SCAN single point, 14 runs (83 atoms, 1 k-point, charged cell): 23 to 61 s each on 4 vCPUs, summing to 8.8 min.", "Together these used 4.6 vCPU-hours."]}}